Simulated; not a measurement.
{"formula": "MgCd3S4", "space_group": "P-43m", "property": "relaxed structure and formation energy", "method": {"name": "r²SCAN+rVV10", "program": "dft", "known_error": "On compounds with a large volume per atom in our tests, it missed measured formation enthalpies by 0.06 eV per atom and volumes by 1.7% on average. Its competing phases and elements may have used any of our builds. Put on one zero, their energies agreed within 0.13 meV per atom in nine of ten, but about one magnetic run in fifty ended in another state."}, "notes": ["A learned potential took the relaxation's first steps, and DFT finished it. No distortion of lower symmetry was looked for, except any that an order of spins or orbitals brings, so the crystal may be unstable against one.", "The hull is built from a list of measured and predicted phases of these elements, in the same method. Most of those were relaxed by a learned potential and then loosely by DFT, which in a few left the potential's cell as it was.", "The formation energy is relative to hcp Mg, hcp Cd and orthorhombic S₈.", "Our list of phases has no other structure of this formula, so none was compared.", "The gap in r²SCAN+rVV10 is typically 20 to 30% too narrow, by our tests."], "structure": {"cell": {"a": 5.798}, "sites": [["Mg", "1a", 0, 0, 0], ["Cd", "3c", 0, 0.5, 0.5], ["S", "4e", 0.2435, 0.2435, 0.2435]], "relaxed_in": "r²SCAN+rVV10", "before_relaxation": {"source": "a calculated one from the Alexandria database", "space_group": "P-43m", "cell": {"a": 5.867}, "sites": [["Mg", "1a", 0, 0, 0], ["Cd", "3c", 0, 0.5, 0.5], ["S", "4e", 0.2431, 0.2431, 0.2431]]}}, "values": {"formation_energy_eV_per_atom": -0.997, "energy_above_hull_meV_per_atom": 17, "cohesive_energy_eV_per_atom": 3.26, "band_gap_eV": 2.09, "gap_is_direct": true, "least_direct_gap_eV": 2.09, "density_g_per_cm3": 4.17, "volume_Å3_per_atom": 24.37, "magnetic_order": "none", "dimensions_of_bonding": 3, "is_polar": false, "nearest_neighbours_Å": {"Mg–S": 2.45, "Cd–S": 2.53}, "neighbours": {"Mg": "4 S at 2.45 Å [MgS₄ tetrahedron]", "Cd": "4 S at 2.53 Å [CdS₄ tetrahedron]", "S": "1 Mg at 2.45 Å and 3 Cd at 2.53 Å"}, "lowest_mixture_of_other_formulas": [{"formula": "CdS", "space_group": "P6_3mc", "share_of_atoms": 0.75, "formation_energy_eV_per_atom": -0.786, "structure_is_from": "the Materials Project"}, {"formula": "MgS", "space_group": "Fm-3m", "share_of_atoms": 0.25, "formation_energy_eV_per_atom": -1.699, "structure_is_from": "the Materials Project"}], "energy_above_that_mixture_meV_per_atom": 17}, "notes_on_the_results": {"notes": ["Through its 4 S, Mg shares corners with 12 Cd. Through its 4 S, Cd shares corners with 4 Mg and 8 Cd (Cd–S–Cd 108°).", "The relaxed crystal is itself among the listed phases, one built by analogy.", "No moments survive from a start with parallel spins.", "The band gap is direct, at Γ."]}, "run_times": {"relaxation_and_ground_state": ["The learned potential PET-MAD, first guess at the structure, which DFT may not use (8 atoms): 10 s on 4 vCPUs (Intel Xeon).", "r²SCAN+rVV10 single point, 2 runs (8 atoms): 6 s (256 k-points) and 7 s (54 k-points, spin-polarised) on 4 vCPUs (AMD EPYC).", "r²SCAN+rVV10 relaxation (8 atoms, 54 k-points, 5 steps): 6 s on 4 vCPUs (AMD EPYC).", "r²SCAN+rVV10 single point with band energies, 2 runs (8 atoms, 54 k-points): 5 s (bands at 2 k-points) and 6 s (bands at 19 k-points) on 4 vCPUs (AMD EPYC).", "Together these used 2.7 vCPU-minutes."]}}